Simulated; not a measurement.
{"formula": "CaIn2O4", "space_group": "Fd-3m", "property": "point defect", "of": {"defect": "Sn on In's site"}, "method": {"name": "HSE06 supercell at one k-point, with the atoms held where r²SCAN left them after a search in PBEsol, and corrected for its size", "program": "VASP 6.6.1, with our DFT code for the band gap and the permittivities, and pydefect 0.10.1 for the correction", "known_error": "Twenty donors' levels were 0.13 eV from measured ones on average, but the eight deeper than 0.1 eV were 0.3 off and the worst 1.2."}, "notes": ["Charges from +1 to −1 were calculated, in a supercell of 84 atoms whose images lie 11.4 Å apart. There, at one mean-value k-point, away from Γ, VASP relaxed ten defect structures with PBEsol, and then, with r²SCAN, the best at each charge that the defect held. A relaxation stops, often at its first step in the second functional, once it is predicted to gain under 4 meV more in the first or 8 meV in the second, and that gain is counted. One that runs out of steps may have up to 50 meV left. The size correction (after Kumagai and Oba) uses a static permittivity of 9.3.", "Only the nearest neighbours are listed, so longer bonds may be left out.", "The remaining notes are on the crystal's structure and ground state.", "The gap in r²SCAN is typically 20 to 30% too narrow, by our tests."], "caution": "Some of these results are doubtful; see the notes after them.", "values": {"host_band_gap_eV": 3.56, "stable_charges": [1, 0], "transition_levels": [{"charges": "+1/0", "above_valence_band_eV": 3.51, "below_conduction_band_eV": 0.05, "kind": "shallow donor"}]}, "structure": {"origin_choice": 2, "cell": {"a": 9.28}, "sites": [["Ca", "8a", 0.125, 0.125, 0.125], ["In", "16d", 0.5, 0.5, 0.5], ["O", "32e", 0.264, 0.264, 0.264]], "relaxed_in": "r²SCAN", "starting_structure": "a calculated one from the Materials Project"}, "ground_state": {"method": "r²SCAN", "program": "our DFT code", "energy_above_hull_meV_per_atom": 16, "magnetic_order": "none"}, "notes_on_the_results": {"notes": ["VASP then ran HSE06 on two of the defect's structures and on the perfect cell, with the atoms held. Those are the states that were stable in r²SCAN or might become so, and the hybrid hasn't tested any other charge. The valence-band top is the perfect cell's highest level, moved by r²SCAN's step from its k-point to the true top, and the gap of 3.6 eV is HSE06's by our DFT code.", "As the Fermi level rises through the gap, the defect's charge goes from +1 to 0. (+1/0) is shallow: no deeper state of its electron was found, and a hydrogen-like model with a calculated band mass of 0.32 free-electron masses binds it by roughly 0.05 eV. No negative state was found to be stable in the gap.", "Counting from the valence-band top, the study from r²SCAN's energies, in the same gap, has (+1/0) shallow, about 0.05 eV from the conduction-band bottom by a hydrogen-like model.", "At a charge of +1, it has 6 O at 2.09 Å, where In had 6 O at 2.20 Å.", "In HSE06 some of the charge is in a band at a charge of 0, so that state is left out.", "At a charge of −1 the extra electrons spread widely from each of the search's usual starting structures that settled in PBEsol, whose conduction band lies too low. So three distorted starting structures were relaxed again at a k-point where that band lies 0.86 eV higher. The lowest structure that kept those electrons localised was relaxed in r²SCAN at the usual k-point, and kept them there too.", "These further numbers aren't settled. A state at a charge of 0 isn't counted, since some of the charge is in a band. If it is counted, then by HSE06's own states, at +1 and 0, (+1/0) lies 0.35 eV inside the conduction band. The energy of so spread an electron depends on the cell. At its one k-point, the perfect crystal's lowest empty level lies 0.72 eV above the conduction-band bottom, and the electron gains up to 0.11 eV by exchange with itself.", "A shallow level's depth isn't the hybrid's own, since the model takes its mass and permittivity from the study in r²SCAN. HSE06 often makes so wide a gap too narrow, by a few tenths of an eV or, in the widest, by over 2 eV, so levels may lie further from one edge or both than is given, and one just inside the true gap may be missed.", "The remaining notes are on the crystal's structure and ground state.", "The crystal lies 16 meV per atom above another structure of this formula, one built by analogy with a form of SrIn₂O₄, in space group Pnma."]}, "run_times": {"this_property": ["Our DFT code, r²SCAN single point (14 atoms, 4×4×4 k-mesh): 6 s on 4 vCPUs (Intel Xeon).", "Our DFT code, HSE06 single point with band energies (14 atoms, 4×4×4 k-mesh, bands at 1 k-point): 21 s on 16 vCPUs (Intel Xeon).", "Our DFT code, r²SCAN single point with band energies (14 atoms, 5×5×5 k-mesh, bands at 4 k-points): 4 s on 4 vCPUs (Intel Xeon 6975P-C).", "Our DFT code, r²SCAN DFPT Γ-point phonons, permittivity and Born charges with their ground state (14 atoms, 4×4×4 k-mesh, further k-points of its own for the field's response): 55 s on 4 vCPUs (Intel Xeon 6975P-C).", "pydefect, finite-size charge corrections, 14 runs: 2 to 4 s each on 4 vCPUs (AMD EPYC), summing to 42 s.", "Its runs, timed or not, include those on the perfect crystal, and the semilocal search for the defect's structures."]}}